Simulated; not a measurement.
{"formula": "C7H8CuN4S2", "space_group": "P-1", "property": "refractive index and optical absorption", "method": {"name": "r²SCAN+rVV10 by independent particles, moved to HSE06's gap, without excitons, local fields, phonons or spin–orbit coupling", "program": "dft", "known_error": "We have no test on magnets, and in our tests on 54 other crystals with direct gaps over 1.2 eV, it missed the refractive index measured below the gap by 3% on average."}, "notes": ["The onsets share the error of HSE06's gap. In our tests on 44 magnetic insulators of 3d metals, HSE06 missed the measured gap, mostly an edge of absorption, by 0.7 eV on average, and was usually too wide.", "The remaining notes are on the crystal's structure and ground state.", "Without a U, the gap in r²SCAN+rVV10 of a compound with moments on an open d shell can be several times too narrow.", "r²SCAN+rVV10 can choose the wrong magnetic order, or give one to a crystal that really has none."], "caution": "Some of these results are doubtful; see the notes after them.", "structure": {"cell": {"a": 7.221, "b": 8.309, "c": 8.805, "alpha": 110.48, "beta": 91.15, "gamma": 106.84}, "sites": [["Cu", "2i", 0.0438, 0.3368, 0.0658], ["C", "2i", 0.1044, 0.2589, 0.714], ["C", "2i", 0.1897, 0.7807, 0.6854], ["C", "2i", 0.2096, 0.0091, 0.1185], ["C", "2i", 0.2527, -0.0179, 0.9543], ["C", "2i", 0.3289, 0.9024, 0.638], ["C", "2i", 0.392, 0.1119, 0.9154], ["C", "2i", 0.4311, 0.0708, 0.7552], ["N", "2i", 0.0329, 0.8886, 0.2869], ["N", "2i", 0.0826, 0.8738, 0.138], ["N", "2i", 0.1516, 0.819, 0.8388], ["N", "2i", 0.1684, 0.2529, 0.5718], ["H", "2i", 0.1191, 0.1342, 0.4718], ["H", "2i", 0.1061, 0.6483, 0.5973], ["H", "2i", 0.271, 0.36, 0.5628], ["H", "2i", 0.2786, 0.1373, 0.219], ["H", "2i", 0.3525, 0.862, 0.511], ["H", "2i", 0.4268, 0.5227, 0.2162], ["H", "2i", 0.469, 0.2413, 0.0109], ["H", "2i", 0.4593, 0.8295, 0.2763], ["S", "2i", 0.2074, 0.453, 0.8892], ["S", "2i", 0.2673, 0.4912, 0.2919]], "relaxed_in": "r²SCAN+rVV10", "starting_structure": "a measured one from the Crystallography Open Database"}, "values": {"refractive_index_at_long_wavelengths": 2.07, "electronic_permittivity": 4.29, "refractive_index_at_589_nm": 2.27, "refractive_index_at_589_nm_by_polarisation": {"at 31° from a": 1.81, "at 60° from b": 2.27, "at 34° from c": 2.65}, "birefringence_at_long_wavelengths": 0.661, "birefringence_at_589_nm": 0.835, "abbe_number": null, "onset_of_direct_absorption_at_1_per_μm_eV": 2.29, "onset_above_band_gap_eV": 0.05, "onset_of_direct_absorption_at_10_per_μm_eV": 2.98, "direct_absorption_at_589_nm_per_μm": 0, "efficiency_of_an_ideal_solar_cell_0.5_μm_thick_by_direct_absorption_percent": 15.1}, "ground_state": {"method": "r²SCAN+rVV10", "program": "dft", "energy_above_hull_meV_per_atom": 217, "magnetic_order": "antiferromagnetic"}, "notes_on_the_results": {"notes": ["Every transition is moved up by 1.21 eV, which makes the least direct gap 2.29 eV, as in HSE06. The band gap in HSE06 is 2.24 eV, and without phonons nothing is absorbed between the two.", "The transition across r²SCAN+rVV10's least direct gap is forbidden or nearly so: its Kane energy 2|p|²/m is under 0.01 eV. The first transition at that point whose mean Kane energy is 1 eV or more lies 1.69 eV higher.", "The polarisations' onsets lie close together: their spread, from where one reaches 1 per μm to where all do, is 0.02 eV.", "Up to 9 eV, the mean ε₂, smoothed by 0.1 eV, has peaks of 0.69 at 2.4 eV, 6.6 at 3.9 eV, 3.1 at 4.9 eV and 2.7 at 6.6 eV.", "The mean index rises by 0.1176 from 656 to 486 nm, for an Abbe number of 10.8, which doesn't count, since the crystal absorbs at or near those wavelengths.", "Sunlight (AM1.5G) offers 9.9 mA/cm² above the band gap of 2.24 eV, of which a film 500 nm thick on a mirror, with no reflection at its front, absorbs 8.5. With only the radiative loss of a perfect absorber with that gap, a film's efficiency would be 15.1%. That is as uncertain as the absorption near the edge.", "The shift exceeds the gap that it corrects, so the strength of the absorption near the edge is uncertain. Where that absorption is strong, the index is uncertain too, even at long wavelengths. In a magnet one shift for all transitions is crude, and those within an ion's own shell, which colour many such crystals, are missing. Local fields, which are strong in a molecule or a molecular ion, would lower the index most along its bonds, and can halve the birefringence."]}, "run_times": {"this_property": ["HSE06 single point with band energies (88 atoms, 6 k-points, bands at 9 k-points, spin-polarised): 1.7 min on 32 vCPUs (AMD EPYC).", "r²SCAN+rVV10 single point with independent-particle optics (88 atoms, 48 k-points, 395 bands, k·p interpolation between the k-points, spin-polarised): 3.9 min on 16 vCPUs (AMD EPYC).", "r²SCAN+rVV10 single point with independent-particle optics (88 atoms, 48 k-points, 1 k-point for the optics, 106 empty bands, spin-polarised): 4.1 min on 16 vCPUs (AMD EPYC).", "Together these used 3.0 vCPU-hours."]}}